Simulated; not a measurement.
{"step": "Ti(NH3)Cp2* → Ti(NH2)Cp2* + H*", "abbreviations": {"Cp": "cyclopentadienyl, C5H5"}, "face": "TiN(100)", "about": "Part of a network of reactions for the thermal atomic layer deposition of TiN on itself. The slab was cut from the crystal at rev-vdW-DF2's lattice (a = 4.230 Å), and is 6.4 Å thick, with its lowest 50% of atoms held and N and Ti outermost. In rev-vdW-DF2 it had the lowest surface energy of 6 endings with the film's own formula, of 6 low-index faces that aren't polar, each in its smallest cell. In rev-vdW-DF2's tests of this slab with Cl, CO and an adatom, a finer k-mesh than the energies' moved an energy of adsorption by up to 0.03 eV (1.4%), a wider cell (where the site was the same) by 0.010 eV (0.5%), and more held layers by 0.12 eV (6.2%), where the percentages are of those energies' mean size. Its low work function can bring the program's warning of density in the vacuum, but 7.5 Å more vacuum moved the energies of NH₃, NH₂ and Br by under 0.001 eV (0.1% of their binding). Vibrations are taken on a rigid slab, so by the reduced mass the stretch of a bond to one of its N, other than H's, can be a quarter or more too low.", "method": "Plane-wave PAW DFT in our DFT code. rev-vdW-DF2 made the structures and vibrations, from starts that learned potentials proposed, and r²SCAN+rVV10, optB88-vdW and RPBE are single points on those structures. optB88-vdW is close kin to rev-vdW-DF2, so their agreement shows little, and RPBE has no dispersion, so it binds large fragments too weakly. A star marks what is adsorbed. Each fragment is alone in its cell on a clean face, where a film that grows is crowded and rough. Energies are electronic, with no zero-point energy unless they say so. The slab is Ti60N60, with its lowest 60 atoms held, in a cell of 1.34 nm² by 27.5 Å, with a dipole correction. Its k-mesh is 2×2 shifted for structures and 2×2 shifted for energies, which are extrapolated from a Gaussian smearing of 0.2 eV. Each energy had a search for lower electronic states. rev-vdW-DF2's also tested for a magnet, and the other methods have spin only where it found one. Wavenumbers are with the slab held still, so by the reduced mass the stretch of a bond to one of its atoms is too low, by up to about half where that atom is much the lighter. Reactants and products are each at their lowest found, and apart, from runs that aren't among those timed here. Atoms count as bonded within 1.22 times the sum of their covalent radii plus 0.1 Å, and hollows of different stacking aren't told apart.", "search": "The learned potential PET-MAD began 18 scans and 40 guesses with the bonds half made, and refined the lowest, which it also tried at 24 other places. Another learned potential climbed from 32 copies of the lowest tops. A second search began from a low pose of Ti(NH3)Cp2* that DFT had relaxed, and DFT also tried pulling that apart. DFT tried 6 of the lowest paths, and a lower one may exist. Moves between sites and conformers are taken to be faster than the step. One calculator jumped between all these structures, which is the likely cause of any warning on its trajectory's energy.", "known_errors": ["Against 15 barriers of small molecules on Ru, Rh, Ir and NiAl, derived from measurements (three are those of functionals that match molecular beams, one of them RPBE), the mean absolute error was 0.41 eV (46% of the mean size) in rev-vdW-DF2, 0.50 (55%) in r²SCAN+rVV10, 0.35 (39%) in optB88-vdW and 0.16 (18%) in RPBE. On average rev-vdW-DF2 put the 7 from the gas 0.56 eV (77%) too low, the 5 splittings on the surface 0.29 eV (31%) too low and the 3 recombinations 0.28 eV (22%) too high. In rev-vdW-DF2, 29 differences between them of over 0.2 eV (0.87 on average) were 58% off, and 86% had the right sign. So rev-vdW-DF2 missed our pass mark (0.2 eV and 25%, with differences under 50% off and 85% right in sign). RPBE met it. Trends between faces are barely tested. No measured case had a halogen, a precursor or a large ligand, or was on Mo or a silicide.", "In all 26 whole reactions that were checked against tabulated enthalpies (of metal halides, carbonyls and RuO₄), all four methods put the way from the gaseous precursor to the film too far uphill, by a mean 1.6 to 1.9 eV a molecule (47% to 57% of the mean size). Their spread doesn't show this error, and how it's shared among the steps is unknown.", "A random 162 steps were searched again on PET-MAD alone, about three times as hard and from another seed. In rev-vdW-DF2 its top was over 0.1 eV lower (about 14% of a typical barrier) in 24, and that much higher in 11. Only 10 of the lower ones were converged saddles that lead to the products, and those were at most 0.5 eV lower.", "As a test of the program alone, VASP made r²SCAN+rVV10 single points on the same structures for 1099 steps of smaller fragments without spin. Its barriers differed from our DFT code's by a mean 0.004 eV (0.6% of their mean size), and by at most 0.03."], "outcome": "The top is a saddle that was converged on DFT's forces, with a negative curvature along its mode. DFT relaxations from its two sides gave the structures before and after it. Those could stop at 0.05 eV/Å, so either may be a shelf and no true minimum.", "top_above_the_reactants_eV": {"rev-vdW-DF2": 0.78, "r²SCAN+rVV10": 0.79, "optB88-vdW": 0.83, "RPBE": 0.72, "range": "0.11 eV, 14% of their mean size (0.05 eV without RPBE)"}, "reaction_energy_eV": {"rev-vdW-DF2": -0.7, "r²SCAN+rVV10": -0.91, "optB88-vdW": -0.8, "RPBE": -0.61, "range": "0.30 eV, 40% of their mean size (0.21 eV without RPBE)", "signs": "agree"}, "rates": {"about": "By transition-state theory, at kT/h over the highest in free energy of the top and the two sides, with no tunnelling, diffusion or count of equivalent paths. Where two fragments meet, a constant is per site, and is to be multiplied by both coverages. The adsorbate's atoms vibrate harmonically on a rigid slab, with imaginary modes and those under 50 cm⁻¹ raised to that, which understates the entropy of what is loosely bound.", "°C": [200, 300, 400], "forward": {"rev-vdW-DF2_zero_point_change_to_the_top_eV": -0.12, "rev-vdW-DF2_prefactor_over_the_top_at_300_°C_per_s": "2.7e+12", "log10_rate_constant_per_s": {"rev-vdW-DF2": [5.4, 6.7, 7.5], "r²SCAN+rVV10": [5.3, 6.6, 7.5], "optB88-vdW": [4.9, 6.2, 7.2], "RPBE": [6.1, 7.2, 8.0], "range": [1.2, 1.0, 0.8], "range_without_RPBE": [0.5, 0.5, 0.3]}}, "backward": {"rev-vdW-DF2_zero_point_change_to_the_top_eV": 0.06, "rev-vdW-DF2_prefactor_over_the_top_at_300_°C_per_s": "1.1e+13", "log10_rate_constant_per_s": {"rev-vdW-DF2": [-3.3, -0.5, 1.5], "r²SCAN+rVV10": [-5.7, -2.4, -0.1], "optB88-vdW": [-4.9, -1.8, 0.4], "RPBE": [-1.8, 0.8, 2.7], "range": [3.9, 3.2, 2.8], "range_without_RPBE": [2.4, 1.9, 1.6]}}}, "in_rev-vdW-DF2": {"apart": {"Ti(NH3)Cp2*": "Ti to 1 N and 4 Ti; C to 1 Ti (×2); H to 1 Ti", "Ti(NH2)Cp2*": "Ti to 1 N and 4 Ti; C to 1 Ti; N to 1 Ti", "H*": "H to 1 Ti"}, "along_the_path": {"before": {"eV_against_the_top_on_the_structures_mesh": -0.46, "parting_N22–H23_Å": 1.04, "bonded": "Ti to 1 N and 4 Ti; C to 1 Ti (×2); H to 1 Ti"}, "top": {"eV_against_the_top_on_the_structures_mesh": 0.0, "parting_N22–H23_Å": 1.35, "bonded": "Ti to 1 N and 4 Ti; C to 1 Ti (×2); N to 1 Ti; H to 1 N and 1 Ti"}, "after": {"eV_against_the_top_on_the_structures_mesh": -0.53, "parting_N22–H23_Å": 2.27, "bonded": "Ti to 1 N and 4 Ti; C to 1 Ti (×2); N to 1 Ti; H to 1 N"}}, "at_the_top": {"bonds_to_the_slab_Å": {"Ti1–N(s)": [2.07], "Ti1–Ti(s)": [2.84, 3.05, 3.25, 3.42], "C6–Ti(s)": [2.59], "C14–Ti(s)": [2.6], "N22–Ti(s)": [2.25], "H23–N(s)": [1.35], "H23–Ti(s)": [1.96]}, "own_bonds_Å": {"Ti1–C2": 2.49, "Ti1–C4": 2.41, "C2–C4": 1.41, "Ti1–C6": 2.31, "C4–C6": 1.43, "Ti1–C8": 2.37, "C6–C8": 1.43, "Ti1–C10": 2.46, "C2–C10": 1.42, "C8–C10": 1.41, "C12–C14": 1.41, "Ti1–C16": 2.41, "C14–C16": 1.44, "C16–C18": 1.43, "C12–C20": 1.41, "C18–C20": 1.41, "Ti1–N22": 2.21, "N22–H23": 1.35}, "bader_charge_e": 0.11, "bader_charges_e": {"Ti1": 1.51, "C2": -0.1, "C4": -0.16, "C6": -0.28, "C8": -0.15, "C10": -0.13, "C12": -0.08, "C14": -0.21, "C16": -0.24, "C18": -0.07, "C20": -0.08, "N22": -1.24}, "work_function_eV": {"clean": 3.18, "with_it": 3.17}, "d_band_centre_of_the_bonded_atoms_when_clean_eV": 0.79, "moment_of_the_cell_μB": 0.81, "largest_move_of_a_slab_atom_Å": 0.17, "wavenumbers_cm-1": "1389i 58 66 83 89 97 120 142 146 164 169 214 224 245 280 294 329 414 432 538 587 589 598 600 685 695 714 724 755 766 776 807 817 818 824 825 852 860 900 940 975 980 1004 1011 1036 1041 1051 1060 1119 1122 1217 1230 1285 1339 1345 1348 1363 1407 1414 1421 1426 1473 1555 2990 3031 3091 3105 3110 3111 3128 3130 3137 3147 3249 3401", "structure_Å": "Ti1 0.00 0.00 2.18; C2 1.27 0.27 4.30; H3 1.35 -0.53 5.04; C4 2.13 0.47 3.20; H5 3.02 -0.10 2.96; C6 1.64 1.61 2.48; H7 2.22 2.21 1.78; C8 0.48 2.10 3.16; H9 -0.10 2.96 2.86; C10 0.25 1.26 4.28; H11 -0.57 1.35 4.99; C12 -2.58 -2.70 2.75; H13 -3.35 -3.29 2.25; C14 -1.19 -2.73 2.49; H15 -0.67 -3.51 1.93; C16 -0.53 -1.95 3.49; H17 0.51 -2.11 3.76; C18 -1.55 -1.45 4.36; H19 -1.39 -0.84 5.25; C20 -2.80 -1.89 3.89; H21 -3.77 -1.65 4.33; N22 -2.08 0.74 2.11; H23 -2.89 1.35 1.22; H24 -2.66 -0.05 2.46; H25 -2.08 1.46 2.84; Ti(s) -0.89 -2.20 -0.04; Ti(s) 2.08 -1.46 -0.10; Ti(s) -1.56 0.74 -0.08; Ti(s) 1.36 1.52 -0.09; N(s) 0.24 -0.34 0.15; N(s) -3.42 1.84 0.08"}}, "notes": ["Whatever has over nine atoms other than H is in a wider cell than the rest. Each energy is taken against its own cell's clean slab."], "run_times": ["a search for a fragment's poses with the learned potential PET-MAD (145 atoms): 831 s on 16 vCPUs (AMD EPYC).", "a search for a step's saddles with the learned potential PET-MAD, 2 runs (145 atoms): 1,004 to 2,206 s each on 16 vCPUs (AMD EPYC).", "rev-vdW-DF2 search for a saddle and its ends in our DFT code, with the learned potential PET-MAD choosing the steps, 4 runs (145 atoms): 2,925 to 5,447 s each on 16 vCPUs (AMD EPYC, Intel Xeon).", "rev-vdW-DF2 relaxation of a slab in our DFT code (120 atoms): 53 s on 16 vCPUs (AMD EPYC).", "rev-vdW-DF2 single point on a slab in our DFT code, with a search for lower electronic states, 3 runs (120 to 145 atoms): 42 to 785 s each on 16 vCPUs (AMD EPYC, Intel Xeon).", "r²SCAN+rVV10 single point on a slab in our DFT code, with a search for lower electronic states, 2 runs (120 to 145 atoms): 413 to 436 s each on 16 vCPUs (AMD EPYC, Intel Xeon).", "optB88-vdW single point on a slab in our DFT code, with a search for lower electronic states, 2 runs (120 to 145 atoms): 58 to 657 s each on 16 vCPUs (AMD EPYC, Intel Xeon).", "RPBE single point on a slab in our DFT code, with a search for lower electronic states, 2 runs (120 to 145 atoms): 42 to 254 s each on 16 vCPUs (AMD EPYC).", "searches for saddles and their ends with a learned potential, and not DFT (145 atoms): 22 s on one shared H100.", "rev-vdW-DF2 force constants of an adsorbate by finite differences in our DFT code, 5 runs (145 atoms): 1,422 to 3,393 s each on 16 vCPUs (AMD EPYC, Intel Xeon)."]}